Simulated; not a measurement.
{"fragment": "SiCl2N(C(CH3)(NCH3))(CH3)", "formula": "SiC4H9N2Cl2", "face": "CsCl-type RuSi(110)", "about": "Part of a network of reactions for the thermal atomic layer deposition of RuSi on itself. The slab was cut from the crystal at rev-vdW-DF2's lattice (a = 2.931 Å), and is 6.3 Å thick, with its lowest 50% of atoms held and Ru and Si outermost. In rev-vdW-DF2 it had the lowest surface energy of 8 endings of 5 low-index faces that aren't polar, each in its smallest cell, at chemical potentials midway between those of the film's equilibria with its two neighbouring solids. In rev-vdW-DF2's tests of this slab with Cl, CO and an adatom, a finer k-mesh than the energies' moved an energy of adsorption by up to 0.03 eV (1.5%), a wider cell (where the site was the same) by 0.02 eV (1.1%), and more held layers by 0.04 eV (2.2%), where the percentages are of those energies' mean size. The film is taken to be this form of the crystal, though it may grow in another, or be amorphous.", "method": "Plane-wave PAW DFT. rev-vdW-DF2 made the structures and vibrations, from starts that learned potentials proposed, and r²SCAN+rVV10, optB88-vdW and RPBE are single points on those structures. optB88-vdW is close kin to rev-vdW-DF2, so their agreement shows little, and RPBE has no dispersion, so it binds large fragments too weakly. A star marks what is adsorbed. Each fragment is alone in its cell on a clean face, where a film that grows is crowded and rough. Energies are electronic, with no zero-point energy unless they say so. The slab is Ru32Si32, with its lowest 32 atoms held, in a cell of 0.97 nm² by 25 Å, with a dipole correction. Its k-mesh is 2×2 shifted for structures and 3×3 for energies, which are extrapolated from a Gaussian smearing of 0.2 eV. Each energy had a search for lower electronic states. rev-vdW-DF2's also tested for a magnet, and the other methods have spin only where it found one. Free molecules and solids were relaxed in rev-vdW-DF2 too, in cells and meshes of their own, and each method has one cutoff for them and the slab. Atoms count as bonded within 1.22 times the sum of their covalent radii plus 0.1 Å, and hollows of different stacking aren't told apart. Wavenumbers are with the slab held still, so by the reduced mass the stretch of a bond to one of its atoms is too low, by up to about half where that atom is much the lighter.", "search": "The learned potential PET-MAD relaxed 112 starts, which were made by docking it at random sites. It then tried 96 changes to the lowest. Another learned potential relaxed 144 more starts. DFT relaxed 5 of the proposed structures.", "known_errors": ["Against 9 binding energies of H, O and small molecules on Ru, Rh and Ir, derived from measurements, the mean absolute error was 0.33 eV (29% of the mean size) in rev-vdW-DF2, 0.49 (43%) in r²SCAN+rVV10, 0.33 (29%) in optB88-vdW and 0.29 (25%) in RPBE. In rev-vdW-DF2, all of them were too strong. RPBE's error is mostly that of NH₃ and two alkanes, which it binds too weakly or not at all. In rev-vdW-DF2, 7 differences between them of over 0.2 eV (0.61 on average) were 25% off, and 100% had the right sign. So rev-vdW-DF2 missed our pass mark (0.2 eV and 25%, with differences under 50% off and 85% right in sign). Trends between faces are barely tested. No measured case had a halogen, a precursor or a large ligand, or was on Mo or a compound.", "A random 75 early fragments were searched again, about three times as hard and from another seed. In rev-vdW-DF2 that found a state over 0.1 eV lower (3% of a mean formation energy) in 6 of them, by at most 0.8 eV. The larger ones among them had had about 50 to 65 starts on PET-MAD, where later ones have 112."], "first_starts_that_became_something_else_on_PET-MAD": {"[CH3][N]1[C]2([CH3])[N]([CH3])[Si]12([Cl])[Cl]*": 4, "cyclo[C(CH3)(NCH3)N(CH3)SiCl2]*": 1, "[CH3][N]1[C]2([CH3])[N]([CH3])[Si]12[Cl]* + Cl*": 1}, "formation_energy_eV": {"reaction": "4 CH4(g) + 2 NH3(g) + SiH4(g) + 2 HCl(g) → SiCl2N(C(CH3)(NCH3))(CH3)* + 9.5 H2(g)", "rev-vdW-DF2": 0.28, "r²SCAN+rVV10": 0.71, "optB88-vdW": -0.03, "RPBE": 3.24, "range": "3.27 eV, 307% of their mean size (0.74 eV without RPBE)", "signs": "too near zero to tell"}, "in_rev-vdW-DF2": {"bonded": "N to 1 Si; Si to 1 Ru", "bonds_to_the_slab_Å": {"N5–Si(s)": [1.89], "Si16–Ru(s)": [2.33]}, "own_bonds_Å": {"C1–N5": 1.47, "N5–C6": 1.34, "C6–C7": 1.5, "C6–N11": 1.34, "N11–C12": 1.47, "N11–Si16": 1.85, "Si16–Cl17": 2.12, "Si16–Cl18": 2.12}, "bader_charge_e": -0.29, "bader_charges_e": {"C1": 0.31, "N5": -1.37, "C6": 1.03, "C7": 0.01, "N11": -1.4, "C12": 0.32, "Si16": 2.03, "Cl17": -0.75, "Cl18": -0.75}, "work_function_eV": {"clean": 5.14, "with_it": 4.14}, "d_band_centre_of_the_bonded_atoms_when_clean_eV": -1.33, "largest_move_of_a_slab_atom_Å": 0.63, "poses_and_their_eV_above_it_on_the_structures_mesh": [["N to 1 Si; Si to 1 Ru", 0.0], ["N to 1 Si; Si to 1 Ru; Cl to 1 Ru", 0.03], ["N to 1 Ru; Si to 1 Ru", 0.04], ["N to 1 Ru and 1 Si; C to 1 Si; N to 1 Ru; Si to 2 Ru", 0.2], ["N to 1 Ru and 1 Si; C to 1 Ru; Si to 1 Ru and 1 Si; Cl to 1 Ru", 0.37]], "structure_Å": "C1 0.00 0.00 3.04; H2 0.09 0.08 4.13; H3 -0.97 -0.45 2.76; H4 0.03 1.02 2.61; N5 1.14 -0.75 2.49; C6 1.63 -1.78 3.20; C7 0.75 -2.60 4.08; H8 -0.21 -2.11 4.28; H9 0.53 -3.55 3.55; H10 1.24 -2.86 5.03; N11 2.92 -2.11 3.05; C12 3.40 -3.41 3.53; H13 4.32 -3.67 3.01; H14 3.61 -3.38 4.61; H15 2.66 -4.19 3.32; Si16 4.08 -0.85 2.32; Cl17 3.68 0.84 3.52; Cl18 5.88 -1.50 3.24; Si(s) 1.44 -0.59 0.63; Ru(s) 3.90 -0.67 0.00"}, "run_times": ["a search for a fragment's poses with the learned potential PET-MAD (82 atoms): 646 s on 16 vCPUs (AMD EPYC).", "relaxations with a learned potential, and not DFT (82 atoms): 21 s on one shared H100.", "rev-vdW-DF2 relaxation of a slab, 6 runs (64 to 82 atoms): 22 to 649 s each on 16 vCPUs (AMD EPYC, Intel Xeon).", "rev-vdW-DF2 single point on a slab, with a search for lower electronic states, 4 runs (64 to 82 atoms): 13 to 189 s each on 16 vCPUs (AMD EPYC).", "r²SCAN+rVV10 single point on a slab, with a search for lower electronic states, 2 runs (64 to 82 atoms): 79 to 81 s each on 16 vCPUs (AMD EPYC).", "optB88-vdW single point on a slab, with a search for lower electronic states, 2 runs (64 to 82 atoms): 22 to 29 s each on 16 vCPUs (AMD EPYC).", "RPBE single point on a slab, with a search for lower electronic states, 2 runs (64 to 82 atoms): 19 to 27 s each on 16 vCPUs (AMD EPYC).", "rev-vdW-DF2 force constants of an adsorbate by finite differences in the DFT code, 3 runs (82 atoms): 579 to 802 s each on 16 vCPUs (AMD EPYC, Intel Xeon)."]}